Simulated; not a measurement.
{"film": "amorphous SrTiO₃", "gas": "HF", "bond": "Sr–O", "reaction": "Sr–O + HF → Sr–F + H–O", "method": "Plane-wave PAW DFT in VASP 6.6.1, at Γ, in fixed periodic cells with one molecule and no spin. The learned potential PET-MAD, with D3(BJ), proposed paths from each bond's roomiest sides, chose the bonds that DFT repeats, and chose the optimiser's steps. r²SCAN+rVV10 converged every minimum and saddle on its own forces at 400 eV, and relaxed down both sides of each saddle. Vibrations, and the energies that an outcome or a doubt quotes, are also at those settings. The other energies are single points at those structures, at 600 eV and with harder PAW datasets for most non-metals, in r²SCAN+rVV10, r²SCAN, rev-vdW-DF2 and PBE0-D3(BJ), of which the last three may prefer other structures. The top and the products were also tried as a triplet and with opposed spins, in r²SCAN+rVV10.", "cells": "The film is modelled by 6 periodic cells, with no surface, which were chosen from 8 for a low energy and a wide gap. First the learned potential PET-MAD-S 1.6 quenched them from the melt at a median of about 60 K/ps, with springs to keep hot anions from pairing. r²SCAN, in an earlier build of our DFT code, then aged each by keeping whichever of over 100 local disturbances lowered it, and r²SCAN+rVV10 relaxed it to zero stress. This record uses 3 of them, with their atoms relaxed again in VASP.", "atoms_in_a_cell": {"O": 63, "Sr": 21, "Ti": 21}, "check_against_measurements": "These reactions missed our check against the literature, which is thin, and covers only H₂O and H₂ at Si–O, Ge–O, Si–Si and Si–N. With zero-point energies, r²SCAN+rVV10's lowest energies of reaction were 0.5 to 1.6 eV under four measured enthalpies, in silica, a sodium silicate and amorphous silicon, with one sign right. That mean error of 1.1 eV, or 530% of their size, misses both our first mark of 35% and the looser 0.3 eV that replaced it. Looking afterwards, we found each measured value between our lowest and typical ones, so these quickly made cells' most strained bonds are probably weaker than those that such measurements see. Only two of three measured orders were right, as H₂ came out harder to free from silicon than from its nitride. Two barriers met their mark of 25% on average, which says little: H₂'s release from silicon was 36% too high, and SiO₂'s typical barrier for H₂O matched a value that a model only extrapolates from the growth of cracks.", "known_errors": "In 14 such reactions of small molecules, all four functionals put the top too low against CCSD(T), by 0.16 to 0.23 eV on average (12 to 18%). So their agreement doesn't bound the error, and a rate may be 10³ to 10⁴ times too high at 25 °C, though tunnelling would raise the true one. Their energies of reaction were 0.03 to 0.05 eV off (4 to 8%). At 26 bonds in films, none of them a sulphide or selenide, our second DFT code agreed in r²SCAN+rVV10 to about 0.01 eV (1 to 2%). So did a 2×2×2 mesh, but for In₂O₃ and silicon's Si–Si, where it was 0.05 to 0.08 eV higher (3 to 13%). The search can miss the molecule's lowest pose near a bond, which leaves a barrier too low. The rest is by the learned potential. In a cell twice as wide, tops moved by 0.05 eV on average (3%) and products by 0.08 eV (13%), mostly down. The choice of random bonds leaves a typical value unsure by about 0.2 eV (11% of a top, and 27% of an energy of reaction), and a lowest value depends on these cells' few most strained bonds. The search is less sure in a film with a metal. In three of six such cases, twice the effort found a top or products 0.3 to 0.4 eV lower (about half the lowest values' mean size). It moved medians by up to 0.4 eV (45% of their mean size) for H₂O, and by up to 1.9 eV (160%) for HBr in Al₂O₃, so a large molecule's typical values in a dense film mean little.", "definitions": "The molecule H–Y splits across one of the film's bonds M–X, to give M–Y and X–H. Here M is Sr, X is O, and Y is the molecule's F. At a metal, Y usually ends among several cations, of which M is only one and needn't be the nearest, so a film's different bonds can give much the same products. Energies over the free gas include the strain of making room in a cell of fixed volume, which a surface would spare, and which can outweigh the bonds' own energies in a dense film or for a large molecule. The molecule reacts alone, inside the film. A second molecule, a surface, a charge or a radical can lower the barrier greatly. Other reactions, as where H goes to an atom that isn't bonded to M, weren't searched, and may be easier or end lower. These products too may lie lower once they have moved further apart. The top is the path's highest saddle, and the barrier counts from the lowest minimum found before it, which is usually the intact molecule near the bond or bound to M. Its way through the film to that minimum isn't included, and may be the slower step. The potential also proposed other forms of the molecule and of the products near the path's two ends, and the ways between those and the path weren't followed. The energy of reaction is that of the products' lowest form found. Where the film relaxed lower once the gas was taken away, energies count from that. Rates are for one bond, by harmonic transition-state theory, with no tunnelling or back reaction. Only the molecule, M, X and X's own H vibrate, none more softly than 60 cm⁻¹. A prefactor goes with the barrier as given, and so holds the zero-point term. The rate at 1 bar is the rate once there times the chance that a molecule is there, in equilibrium with an ideal gas, and free energies have each gas at 1 bar. The film needn't last at these temperatures.", "search": "The cells have 410 such bonds. The potential searched 24 at random, and 24 more whose tops or products were their cell's lowest in a quicker look at the rest. At the random ones it found the molecule falling apart once it was put there at 21, products that didn't last at 2 and the molecule splitting at another bond first at 1. Those counts aren't DFT's.", "summary_eV": {"the lowest top over the free gas": {"note": "Of the 6 bonds studied, the molecule falls apart with no barrier once it's put there at 4 and falls apart from a start with the bond already open at 2. The lowest start from which it falls apart lies about 1.1 eV under the free gas, in r²SCAN+rVV10."}, "the barrier at the bond with the lowest top": {"note": "Of the 6 bonds studied, the molecule falls apart with no barrier once it's put there at 4 and falls apart from a start with the bond already open at 2."}, "the lowest energy of reaction": {"r²SCAN+rVV10": -2.17, "r²SCAN": -2.01, "rev-vdW-DF2": -1.89, "PBE0-D3(BJ)": -2.16, "note": "M and X stay bonded."}, "a typical top over the free gas": {"note": "Of the 3 typical bonds studied, the molecule falls apart with no barrier once it's put there at 1 and falls apart from a start with the bond already open at 2."}, "a typical barrier": {"note": "None is given at a metal, where it would mostly measure dragging a bound molecule from another cation to a crowded bond."}, "a typical energy of reaction": {"r²SCAN+rVV10": -1.01, "r²SCAN": -0.83, "rev-vdW-DF2": -0.74, "PBE0-D3(BJ)": -0.85, "note": "It's over 3 bonds. M and X stay bonded at 1 of them."}}, "methods_agree_on": {"the sign of the lowest energy of reaction": true, "the sign of a typical energy of reaction": true, "the order of their energies of reaction": true}, "bonds": [{"cell": 1, "atoms_M_and_X": [71, 23], "chosen_for": "a low top", "outcome": "Once put beside the bond, the molecule falls apart with no barrier. It was let go from a structure that the potential had relaxed with the molecule held together, which is no minimum, and which r²SCAN+rVV10 at 400 eV puts about 1.1 eV under the free gas. M and X stay bonded in the products.", "over_the_free_gas_and_the_bare_film_eV": {"products": {"r²SCAN+rVV10": -1.73, "r²SCAN": -1.55, "rev-vdW-DF2": -1.52, "PBE0-D3(BJ)": -1.57}}, "r²SCAN+rVV10": {"zero-point_energies_to_add_eV": {"products": 0.08}, "bare_film": {"M's_neighbours_Å": "O 2.46, O 2.49, O 2.52, O 2.55, O 2.57, O 2.63", "X's_neighbours_Å": "Ti 1.81, Sr 2.54, Sr 2.55, Sr 2.61", "angles_at_X_from_M_degrees": [93, 100, 143], "distances_Å": {"M–X": 2.55}, "Bader_charges": {"M": 1.62, "X": -1.29}, "gap_at_Γ_eV": {"r²SCAN+rVV10": 3.48, "PBE0-D3(BJ)": 5.5}}, "products": {"distances_Å": {"M–X": 2.64, "M–Y": 2.68, "Y–H": 1.61, "X–H": 1.0}, "Bader_charges": {"M": 1.63, "X": -1.39, "Y": -0.86, "H": 0.65}, "Y's_neighbours_Å": "Sr 2.58, Sr 2.68, Sr 2.75", "other_bonds_changed": {"made": {"Sr–F(Y)": 2}}, "gap_at_Γ_eV": {"r²SCAN+rVV10": 3.37, "PBE0-D3(BJ)": 5.39}}, "atoms_about_M_in_the_products_Å": "Sr(M) 0.00 0.00 0.00; O -1.47 1.33 -1.40; H(H) 2.30 0.87 -0.29; O 0.42 1.27 2.10; O 1.11 -2.29 0.17; O 0.45 -0.32 -2.56; O(X) 2.64 -0.01 0.03; F(Y) 1.43 2.21 -0.49; O -1.12 -1.04 2.21; Ti 2.70 -1.92 -0.56; Sr 2.96 0.41 2.61; O 2.84 -1.46 -2.40; Sr 1.51 3.52 1.73; O 3.45 1.43 -2.66; O 4.28 -2.25 0.36; O 4.26 2.05 1.45; Sr 4.85 1.23 -0.81; Sr 2.53 3.71 -2.52", "rates": {"25 °C": {"free_energy_of_reaction_eV": -1.25}, "400 °C": {"free_energy_of_reaction_eV": -0.71}, "900 °C": {"free_energy_of_reaction_eV": -0.02}}}}, {"cell": 1, "atoms_M_and_X": [84, 57], "chosen_for": "being typical", "outcome": "Once put beside the bond, the molecule falls apart with no barrier. It was let go from a structure that the potential had relaxed with the molecule held together, which is no minimum, and which r²SCAN+rVV10 at 400 eV puts about 0.1 eV over the free gas. The products' lowest form is 0.05 eV under the path's own end. M and X stay bonded in the products.", "over_the_free_gas_and_the_bare_film_eV": {"products": {"r²SCAN+rVV10": -0.89, "r²SCAN": -0.71, "rev-vdW-DF2": -0.63, "PBE0-D3(BJ)": -0.71}}, "r²SCAN+rVV10": {"zero-point_energies_to_add_eV": {"products": 0.08}, "bare_film": {"M's_neighbours_Å": "O 2.45, O 2.49, O 2.51, O 2.55, O 2.56, O 2.59, O 3.16", "X's_neighbours_Å": "Ti 1.80, Sr 2.46, Sr 2.47, Sr 2.59", "angles_at_X_from_M_degrees": [106, 110, 118], "distances_Å": {"M–X": 2.59}, "Bader_charges": {"M": 1.63, "X": -1.27}, "gap_at_Γ_eV": {"r²SCAN+rVV10": 3.48, "PBE0-D3(BJ)": 5.5}}, "products": {"distances_Å": {"M–X": 2.77, "M–Y": 2.53, "Y–H": 3.48, "X–H": 1.01}, "Bader_charges": {"M": 1.63, "X": -1.38, "Y": -0.85, "H": 0.62}, "Y's_neighbours_Å": "Ti 2.17, Sr 2.50, Sr 2.53", "other_bonds_changed": {"made": {"O–Sr": 1, "Sr–F(Y)": 1, "Ti–F(Y)": 1}}, "gap_at_Γ_eV": {"r²SCAN+rVV10": 3.36, "PBE0-D3(BJ)": 5.38}}, "atoms_about_M_in_the_products_Å": "Sr(M) 0.00 0.00 0.00; H(H) -1.12 -0.10 -2.09; O 0.80 -0.32 2.22; O 1.88 1.05 -1.19; F(Y) 1.79 -1.57 -0.87; O -0.15 -2.37 0.90; O -1.63 1.85 0.70; O -1.08 1.43 -1.96; O(X) -1.31 -1.09 -2.19; Sr 2.22 -2.27 1.49; Ti 2.67 -0.20 -2.30; Ti -2.71 -2.27 -1.43; O -1.25 -3.63 -1.39; O 1.80 -1.21 -3.59; Sr -2.74 0.65 -3.51; Sr -0.08 -2.73 -3.66; O 4.21 -1.08 -1.94; O -4.07 -1.46 -2.66", "rates": {"25 °C": {"free_energy_of_reaction_eV": -0.4}, "400 °C": {"free_energy_of_reaction_eV": 0.16}, "900 °C": {"free_energy_of_reaction_eV": 0.89}}}}, {"cell": 2, "atoms_M_and_X": [65, 14], "chosen_for": "low products", "outcome": "Once put beside the bond, the molecule falls apart with no barrier. It was let go from a structure that the potential had relaxed with the molecule held together, which is no minimum, and which r²SCAN+rVV10 at 400 eV puts about 1.0 eV under the free gas. M and X stay bonded in the products.", "over_the_free_gas_and_the_bare_film_eV": {"products": {"r²SCAN+rVV10": -2.17, "r²SCAN": -2.01, "rev-vdW-DF2": -1.89, "PBE0-D3(BJ)": -2.16}}, "r²SCAN+rVV10": {"zero-point_energies_to_add_eV": {"products": 0.1}, "bare_film": {"M's_neighbours_Å": "O 2.48, O 2.54, O 2.58, O 2.63, O 2.66, O 2.78, O 2.85", "X's_neighbours_Å": "Ti 1.80, Sr 2.47, Sr 2.54, Sr 2.55", "angles_at_X_from_M_degrees": [100, 104, 146], "distances_Å": {"M–X": 2.54}, "Bader_charges": {"M": 1.62, "X": -1.28}, "gap_at_Γ_eV": {"r²SCAN+rVV10": 3.64, "PBE0-D3(BJ)": 5.65}}, "products": {"distances_Å": {"M–X": 2.77, "M–Y": 2.48, "Y–H": 1.65, "X–H": 0.98}, "Bader_charges": {"M": 1.64, "X": -1.33, "Y": -0.84, "H": 0.63}, "Y's_neighbours_Å": "Sr 2.36, Sr 2.37, Sr 2.48", "other_bonds_changed": {"made": {"O–Sr": 2, "Sr–F(Y)": 2}, "parted": {"O–Sr": 2, "O–Ti": 1}}, "gap_at_Γ_eV": {"r²SCAN+rVV10": 3.65, "PBE0-D3(BJ)": 5.64}}, "atoms_about_M_in_the_products_Å": "Sr(M) 0.00 0.00 0.00; F(Y) -2.48 -0.08 0.11; O -0.60 -1.00 2.21; O 2.21 -1.12 0.83; O -1.00 -1.18 -2.16; O -0.88 1.54 -1.98; H(H) -2.12 1.37 0.83; O 0.32 -2.68 -0.18; O 1.69 1.68 1.36; O(X) -1.52 2.14 0.87; Ti -1.53 3.07 -0.85; O 0.50 3.62 -0.30; Sr -3.29 0.18 -2.08; Sr -3.19 -2.26 0.70; Sr 0.00 3.30 2.43; O -3.18 2.52 -1.30; O -3.36 -0.65 2.67; O -2.24 4.77 -0.36", "rates": {"25 °C": {"free_energy_of_reaction_eV": -1.66}, "400 °C": {"free_energy_of_reaction_eV": -1.09}, "900 °C": {"free_energy_of_reaction_eV": -0.36}}}}, {"cell": 3, "atoms_M_and_X": [71, 60], "chosen_for": "a low top", "outcome": "Once put beside the bond, the molecule falls apart with no barrier. It was let go from a structure that the potential had relaxed with the molecule held together, which is no minimum, and which r²SCAN+rVV10 at 400 eV puts about 1.0 eV under the free gas. M and X stay bonded in the products.", "over_the_free_gas_and_the_bare_film_eV": {"products": {"r²SCAN+rVV10": -1.52, "r²SCAN": -1.35, "rev-vdW-DF2": -1.34, "PBE0-D3(BJ)": -1.4}}, "r²SCAN+rVV10": {"zero-point_energies_to_add_eV": {"products": 0.08}, "bare_film": {"M's_neighbours_Å": "O 2.42, O 2.44, O 2.51, O 2.56, O 2.58, O 2.66, O 3.13", "X's_neighbours_Å": "Ti 1.78, Sr 2.49, Sr 2.64, Sr 2.66", "angles_at_X_from_M_degrees": [81, 107, 136], "distances_Å": {"M–X": 2.66}, "Bader_charges": {"M": 1.6, "X": -1.29}, "gap_at_Γ_eV": {"r²SCAN+rVV10": 3.28, "PBE0-D3(BJ)": 5.25}}, "products": {"distances_Å": {"M–X": 2.82, "M–Y": 2.6, "Y–H": 1.52, "X–H": 1.02}, "Bader_charges": {"M": 1.6, "X": -1.36, "Y": -0.85, "H": 0.65}, "Y's_neighbours_Å": "Sr 2.60, Sr 2.61, Sr 2.83", "other_bonds_changed": {"made": {"Sr–F(Y)": 2}}, "gap_at_Γ_eV": {"r²SCAN+rVV10": 3.23, "PBE0-D3(BJ)": 5.19}}, "atoms_about_M_in_the_products_Å": "Sr(M) 0.00 0.00 0.00; O 1.51 -1.78 -0.57; O 0.51 2.33 0.37; O -0.90 -1.34 -1.88; H(H) -1.95 1.02 1.29; O -0.23 -2.04 1.58; O -0.11 1.24 -2.28; F(Y) -0.85 0.82 2.32; O 2.63 0.54 0.83; O(X) -2.56 1.10 0.47; Sr -1.51 2.95 -1.07; Sr 1.16 -0.89 3.34; Ti -4.05 -0.08 0.46; Sr 0.05 3.26 2.55; O 1.36 1.62 4.08; O -2.05 3.84 1.51; Sr -3.90 2.61 2.37; O -4.88 0.16 2.00", "rates": {"25 °C": {"free_energy_of_reaction_eV": -1.04}, "400 °C": {"free_energy_of_reaction_eV": -0.49}, "900 °C": {"free_energy_of_reaction_eV": 0.22}}}}, {"cell": 3, "atoms_M_and_X": [72, 33], "chosen_for": "being typical", "outcome": "With the bond already open, the molecule falls apart. It was let go from a structure that the potential had relaxed with the molecule held together, which is no minimum, and which r²SCAN+rVV10 at 400 eV puts about 0.0 eV under the free gas. The products' lowest form is 0.20 eV under the path's own end.", "over_the_free_gas_and_the_bare_film_eV": {"products": {"r²SCAN+rVV10": -1.08, "r²SCAN": -0.89, "rev-vdW-DF2": -0.82, "PBE0-D3(BJ)": -0.9}}, "r²SCAN+rVV10": {"zero-point_energies_to_add_eV": {"products": 0.08}, "bare_film": {"M's_neighbours_Å": "O 2.35, O 2.45, O 2.46, O 2.50, O 2.53, O 2.66", "X's_neighbours_Å": "Ti 1.78, Sr 2.46, Sr 2.66, Sr 2.68", "angles_at_X_from_M_degrees": [96, 98, 107], "distances_Å": {"M–X": 2.66}, "Bader_charges": {"M": 1.63, "X": -1.27}, "gap_at_Γ_eV": {"r²SCAN+rVV10": 3.28, "PBE0-D3(BJ)": 5.25}}, "products": {"distances_Å": {"M–X": 3.36, "M–Y": 2.43, "Y–H": 3.18, "X–H": 1.02}, "Bader_charges": {"M": 1.63, "X": -1.31, "Y": -0.86, "H": 0.63}, "Y's_neighbours_Å": "Sr 2.43, Ti 2.56, Sr 2.58, Sr 2.58, Sr 2.92", "other_bonds_changed": {"made": {"Sr–F(Y)": 3}}, "gap_at_Γ_eV": {"r²SCAN+rVV10": 3.24, "PBE0-D3(BJ)": 5.21}}, "atoms_about_M_in_the_products_Å": "Sr(M) 0.00 0.00 0.00; O 0.19 0.68 -2.27; F(Y) -0.18 2.42 0.06; O 1.80 0.61 1.55; O 2.12 -0.92 -0.89; O -2.34 -0.80 0.37; O -0.32 -1.38 2.09; O(X) -2.34 1.93 1.44; Sr -0.16 2.58 2.64; Ti -3.31 0.35 1.64; Sr 1.50 2.72 -2.30; O 2.23 3.41 0.16; Sr -2.40 3.34 -0.87; H(H) -2.55 2.62 2.17; Ti 0.87 4.76 0.13; O -0.33 4.81 -1.21; O 0.07 4.88 1.75; O -4.48 1.22 2.88; O -2.45 3.73 3.23; Sr -5.04 3.79 2.66", "rates": {"25 °C": {"free_energy_of_reaction_eV": -0.58}, "400 °C": {"free_energy_of_reaction_eV": 0.0}, "900 °C": {"free_energy_of_reaction_eV": 0.75}}}}, {"cell": 3, "atoms_M_and_X": [80, 36], "chosen_for": "being typical", "outcome": "With the bond already open, the molecule falls apart. It was let go from a structure that the potential had relaxed with the molecule held together, which is no minimum, and which r²SCAN+rVV10 at 400 eV puts about 0.0 eV over the free gas. ", "over_the_free_gas_and_the_bare_film_eV": {"products": {"r²SCAN+rVV10": -1.07, "r²SCAN": -0.89, "rev-vdW-DF2": -0.77, "PBE0-D3(BJ)": -0.94}}, "r²SCAN+rVV10": {"zero-point_energies_to_add_eV": {"products": 0.11}, "bare_film": {"M's_neighbours_Å": "O 2.53, O 2.56, O 2.58, O 2.65, O 2.74, O 2.86, O 2.93", "X's_neighbours_Å": "Ti 1.80, Sr 2.56, Sr 2.65, Sr 2.83", "angles_at_X_from_M_degrees": [101, 116, 125], "distances_Å": {"M–X": 2.65}, "Bader_charges": {"M": 1.66, "X": -1.32}, "gap_at_Γ_eV": {"r²SCAN+rVV10": 3.28, "PBE0-D3(BJ)": 5.25}}, "products": {"distances_Å": {"M–X": 3.75, "M–Y": 2.42, "Y–H": 1.54, "X–H": 0.99}, "Bader_charges": {"M": 1.65, "X": -1.35, "Y": -0.85, "H": 0.64}, "Y's_neighbours_Å": "Sr 2.42, Sr 2.46, Sr 2.49", "other_bonds_changed": {"made": {"Sr–F(Y)": 2}, "parted": {"O–Sr(M)": 1}}, "gap_at_Γ_eV": {"r²SCAN+rVV10": 3.29, "PBE0-D3(BJ)": 5.27}}, "atoms_about_M_in_the_products_Å": "Sr(M) 0.00 0.00 0.00; F(Y) -0.56 -1.86 1.45; O -2.47 0.00 0.49; O 2.51 0.11 -0.54; O -0.26 2.43 -0.82; O -1.13 0.34 -2.30; O 0.50 0.28 2.52; H(H) 0.62 -2.68 0.89; O -1.42 -3.16 -0.97; Ti -3.00 -0.67 2.11; O(X) 1.32 -3.36 1.01; Sr -0.69 -1.71 3.93; Ti 2.45 -2.74 2.43; O -2.78 -2.41 2.73; Sr -1.36 -4.18 1.41; Sr 2.92 -4.70 -0.28; O 3.56 -4.15 2.50", "rates": {"25 °C": {"free_energy_of_reaction_eV": -0.54}, "400 °C": {"free_energy_of_reaction_eV": 0.05}, "900 °C": {"free_energy_of_reaction_eV": 0.81}}}}, {"cell": 3, "atoms_M_and_X": [83, 60], "chosen_for": "a low top", "no_result": "r²SCAN+rVV10 gave no result here. The search hadn't ended after 134 DFT calculations."}], "run_times": ["r²SCAN+rVV10 relaxation of the film alone, in VASP, 3 runs (105 atoms): 381 to 503 s each on 16 vCPUs (AMD EPYC, Intel Xeon).", "a search for the reaction's paths with the learned potential PET-MAD and D3(BJ), 3 runs (107 atoms): 3,298 to 4,014 s each on 8 vCPUs (Intel Xeon).", "r²SCAN+rVV10 search for the saddle and its two sides, in VASP, with the learned potential PET-MAD choosing the steps, 7 runs (107 atoms): 1,036 to 28,999 s each on 16 vCPUs (AMD EPYC, Intel Xeon).", "r²SCAN+rVV10 relaxation of the products, in VASP, with the learned potential PET-MAD choosing the steps, 7 runs (107 atoms): 380 to 978 s each on 16 vCPUs (AMD EPYC, Intel Xeon).", "single points in r²SCAN+rVV10, then rev-vdW-DF2, then r²SCAN, then PBE0-D3(BJ), in VASP, 10 runs (2 to 107 atoms): 238 to 11,335 s each on 16 vCPUs (AMD EPYC, Intel Xeon).", "r²SCAN+rVV10 vibrations of the reacting atoms, by finite differences, in VASP, 12 runs (105 to 107 atoms): 1,319 to 3,618 s each on 16 vCPUs (AMD EPYC, Intel Xeon).", "r²SCAN+rVV10 single points with no spin, opposed spins and as a triplet, in VASP, 6 runs (107 atoms): 1,920 to 4,336 s each on 16 vCPUs (AMD EPYC, Intel Xeon).", "r²SCAN+rVV10 relaxation of the film once the gas is taken out, in VASP, with the learned potential PET-MAD choosing the steps, 6 runs (105 atoms): 544 to 1,491 s each on 16 vCPUs (AMD EPYC, Intel Xeon).", "r²SCAN+rVV10 relaxation and vibrations of the free gas, in VASP (2 atoms): 341 s on 16 vCPUs (Intel Xeon)."]}